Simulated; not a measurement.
{"formula": "C2H10BGa", "space_group": "P2_12_12_1", "property": "effective masses", "method": {"name": "r²SCAN+rVV10 without spin–orbit coupling or phonons, as the bare bands' conductivity masses, averaged over each edge's carriers at 300 K", "program": "The DFT code and BoltzTraP2 26.3.1"}, "notes": ["A carrier's mass is the harmonic mean over directions.", "The distance to the next band is the least at one k-point, among the states within 0.1 eV of the edge.", "A density-of-states mass gives the effective density of states at 300 K, and can lie under the conductivity mass where a band isn't parabolic.", "Coordinates of k are in the reciprocal axes of the conventional cell.", "The remaining notes are on the crystal's structure and ground state.", "In a crystal of molecules, the gap in r²SCAN+rVV10 was typically 35 to 45% narrower than by G₀W₀ in our tests."], "structure": {"cell": {"a": 6.085, "b": 7.293, "c": 11.181}, "sites": [["Ga", "4a", 0.1113, 0.072, 0.3686], ["B", "4a", 0.0327, 0.8597, 0.1288], ["C", "4a", 0.0757, 0.4024, 0.0451], ["C", "4a", 0.1054, 0.9082, 0.7908], ["H", "4a", -0.007, 0.8304, 0.8473], ["H", "4a", -0.0132, 0.7627, 0.4475], ["H", "4a", 0.0635, 0.4787, 0.3165], ["H", "4a", 0.0354, 0.0427, 0.7722], ["H", "4a", 0.0851, 0.4406, 0.9509], ["H", "4a", 0.0859, 0.7379, 0.2021], ["H", "4a", 0.0985, 0.3015, 0.4477], ["H", "4a", 0.1269, 0.8361, 0.7062], ["H", "4a", 0.1984, 0.9052, 0.0781], ["H", "4a", 0.241, 0.4079, 0.0825]], "relaxed_in": "r²SCAN+rVV10", "starting_structure": "a measured one from the Crystallography Open Database"}, "values": {"electron_mass_mₑ": 4.2, "electron_masses_by_direction_mₑ": {"along b": 2.7, "along a": 5.4, "along c": 6.5}, "electron_density_of_states_mass_mₑ": 7.1, "effective_density_of_conduction_states_at_300_K_per_cm3": 4.7e+20, "conduction_bottom_at": "near k = (0.31, 0, 0)", "distance_to_the_next_conduction_band_eV": 0.0, "hole_mass_mₑ": 20, "hole_masses_by_direction_mₑ": {"along c": 15, "along a": 19, "along b": 31}, "hole_density_of_states_mass_mₑ": 17, "effective_density_of_valence_states_at_300_K_per_cm3": 1.8e+21, "valence_top_at": "Γ", "distance_to_the_next_valence_band_eV": 0.0}, "ground_state": {"method": "r²SCAN+rVV10", "program": "dft", "energy_above_hull_meV_per_atom": 92, "magnetic_order": "none"}, "notes_on_the_results": {"notes": ["The remaining notes are on the crystal's structure and ground state.", "Its volume ends 12% smaller than in the measured structure from which it began. The calculation leaves out thermal and zero-point expansion."], "on_the_method": {"known_error": "We have no test on crystals of molecules or on bands as narrow as its electrons' and holes', whose masses depend strongly on the functional, and whose real carriers often hop as small polarons."}}, "run_times": {"this_property": ["r²SCAN+rVV10 single point with band energies, 7 runs (56 atoms, 16 k-points): from 10 s (bands at 1 k-point) to 2.0 min (bands at 320 k-points) on 16 vCPUs (Intel Xeon), summing to 6.4 min.", "BoltzTraP2, band interpolation and Boltzmann transport (56 atoms, 10 bands, 435 irreducible k-points): 10 s on 4 vCPUs (Intel Xeon).", "Together these used 1.7 vCPU-hours."]}}